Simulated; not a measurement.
{"material": "amorphous Sn₆₇Si₂₀Mg₁₃ oxide", "family": "amorphous oxide semiconductors", "design": {"base": "Sn", "second": "Si", "second_percent": 20, "third": "Mg", "third_percent": 13, "fourth": null, "fourth_percent": 0}, "nominal_atomic_percent": {"Mg": 4.53, "O": 65.16, "Si": 6.97, "Sn": 23.34}, "method": "One cell of this glass, which learned potentials quenched from the melt and DFT then relaxed. One cell's values scatter about the glass's. Springs kept the hot anions from pairing. So fast a quench leaves more disorder than a real glass has, and the composition may really crystallise or unmix. VASP then calculated the cells in r²SCAN+rVV10 at one k-point, without spin. A cell counts as relaxed if no force is over 0.15 eV/Å. A learned potential proposes how the ions follow a strain or a field, and directions in which it slides are pinned. That can leave one cell's modulus a fifth too high. The moduli are Voigt's averages, an upper bound. Neighbours are counted within 1.32 times the cation's usual distance to its three nearest anions, and their means are over the cations. The mean bond length averages each kind of bond's median. The formation energy is from the elements' crystals and molecules, whose runs had their own cutoff and k-meshes, with no correction. The electrons' responses are plain r²SCAN's. The spectrum is of independent electrons on a finer mesh, with the empty bands raised by HSE06's shift. Tauc's line is fitted where α is 30,000 to 200,000 per cm, and no gap is given where it ends well below the cells' lowest transitions. The index is at 633 nm, from ε∞ in a finite field, with that spectrum's dispersion.", "check_against_measurements": {"summary": "Against measurements on dense films and bulk glasses of oxides and oxynitrides, this method's mean error, and its root-mean-square error in a change, were: density 1% low and 5% (45 cases); Young's modulus 18% low and 21% (29 cases); index 1% high and 3% (34 cases); dielectric constant κ 3% low and 37% (76 cases); Tauc gap 13% low and 23% (31 cases, and 1 with no value). Over amorphous materials of all sorts, they were 1% high and 2% for 50 bond lengths, and 1% high and 13% for 53 coordination numbers. No formation energy or thermal conductivity was compared.", "properties": {"density": {"bar": "met", "least_change_taken_as_resolved": "12%"}, "Young's modulus": {"bar": "missed, with an error in a change of 21% (23% among films), against a bar of 11% and 64% for predicting no change", "least_change_taken_as_resolved": "26%"}, "refractive index": {"bar": "missed, with an error in a change of 4.1% among films, against a bar of 3.5% and 19% for predicting no change", "least_change_taken_as_resolved": "7%"}, "dielectric constant κ": {"bar": "missed, with an error in a change of 37% (45% among films), against a bar of 15% and 90% for predicting no change", "least_change_taken_as_resolved": "57%"}, "mean bond length": {"bar": "missed, with an error in a change of 2.7% among films, against a bar of 2% and 22% for predicting no change", "least_change_taken_as_resolved": "4%"}, "mean coordination number": {"bar": "missed, with an error in a change of 13% (15% among films), against a bar of 10% and 69% for predicting no change", "least_change_taken_as_resolved": "17%"}}}, "atoms_in_the_cell": {"Mg": 5, "O": 65, "Si": 7, "Sn": 23}, "density_g_per_cm3": 5.34, "youngs_modulus_gpa": 110.291, "mean_coordination": 5.457, "mean_bond_length_angstrom": 1.991, "formation_energy_ev_per_atom": -2.102, "static_dielectric_constant": 11.675, "refractive_index": 1.889, "tauc_gap_ev": 3.0, "bulk_modulus_gpa": 86.325, "shear_modulus_gpa": 42.846, "electronic_dielectric_constant": 3.446, "hse06_gap_between_levels_at_gamma_ev": 2.824, "failures": [], "structure_from_the_learned_potential": {"cubic_cell_side_angstrom": 10.861, "positions_angstrom": {"Mg": [[8.124, 9.028, 3.826], [6.91, 0.247, 6.212], [2.372, 5.855, 1.942], [9.302, 9.851, 0.174], [3.752, 0.583, 9.577]], "O": [[0.75, 6.191, 3.113], [9.172, 5.085, 1.404], [8.004, 5.136, 7.437], [10.233, 2.275, 6.398], [2.778, 5.096, 8.24], [3.547, 2.254, 8.201], [7.628, 3.162, 10.795], [1.748, 3.751, 1.956], [3.811, 4.965, 2.995], [7.927, 2.205, 3.001], [8.188, 0.629, 0.63], [2.445, 1.797, 10.585], [6.039, 9.038, 4.354], [6.609, 9.408, 7.172], [3.906, 8.728, 6.444], [1.265, 7.162, 0.77], [7.609, 7.362, 5.76], [5.599, 7.176, 8.142], [0.571, 4.649, 5.861], [8.413, 7.786, 8.484], [6.313, 0.65, 4.241], [9.832, 2.314, 1.627], [0.026, 9.31, 9.929], [10.324, 5.517, 8.868], [9.853, 7.975, 4.036], [9.005, 10.526, 2.753], [9.267, 2.689, 8.955], [0.903, 3.315, 8.071], [3.807, 10.573, 4.053], [10.603, 3.092, 3.923], [0.025, 0.852, 8.645], [9.033, 5.177, 4.566], [6.571, 8.04, 0.049], [5.518, 10.186, 2.034], [3.738, 7.474, 10.299], [5.541, 1.81, 9.943], [9.309, 8.066, 1.065], [8.53, 10.118, 5.536], [6.093, 5.41, 0.959], [5.607, 4.309, 8.871], [6.866, 4.481, 3.544], [9.962, 6.797, 6.828], [7.176, 7.167, 2.728], [4.955, 0.938, 6.573], [2.247, 1.119, 2.387], [6.359, 3.429, 5.876], [2.138, 10.027, 8.792], [10.818, 9.372, 7.327], [2.788, 9.776, 0.713], [5.128, 2.699, 1.967], [3.717, 4.504, 10.634], [5.441, 6.182, 5.07], [4.206, 2.489, 4.483], [5.002, 9.891, 9.927], [1.494, 7.026, 5.856], [1.258, 9.352, 2.833], [1.787, 10.668, 6.164], [0.434, 0.165, 0.973], [4.169, 7.434, 2.155], [8.07, 10.24, 9.382], [1.709, 7.512, 8.373], [7.167, 1.56, 7.761], [1.867, 2.394, 5.191], [8.228, 5.782, 9.918], [0.474, 3.647, 10.598]], "Si": [[8.76, 1.066, 2.081], [0.413, 3.041, 5.372], [8.86, 6.183, 8.322], [0.484, 10.194, 8.639], [5.33, 10.312, 3.633], [1.748, 10.496, 1.828], [10.52, 2.285, 7.988]], "Sn": [[9.406, 4.156, 10.385], [4.757, 8.81, 0.818], [9.063, 3.897, 3.003], [8.939, 8.679, 6.732], [5.627, 3.596, 0.132], [4.4, 5.942, 9.161], [10.675, 6.341, 4.865], [3.25, 0.927, 5.549], [0.91, 2.156, 1.041], [5.64, 7.982, 6.061], [1.898, 8.373, 10.197], [7.57, 1.344, 9.707], [0.04, 7.88, 2.273], [2.008, 8.789, 6.689], [6.119, 2.612, 3.909], [3.284, 3.016, 2.85], [1.002, 5.789, 7.544], [5.465, 2.625, 7.636], [6.555, 8.886, 9.073], [7.259, 5.298, 5.599], [7.808, 6.666, 0.902], [2.406, 3.394, 9.402], [5.46, 6.086, 2.935]]}}, "structure_relaxed_by_dft": {"cubic_cell_side_angstrom": 10.833, "positions_angstrom": {"Mg": [[8.096, 8.996, 3.799], [6.906, 0.255, 6.194], [2.349, 5.821, 1.921], [9.266, 9.82, 0.178], [3.744, 0.575, 9.526]], "O": [[0.714, 6.14, 3.087], [9.158, 5.087, 1.402], [7.973, 5.114, 7.42], [10.197, 2.263, 6.379], [2.783, 5.1, 8.215], [3.532, 2.271, 8.15], [7.61, 3.16, 10.791], [1.741, 3.743, 1.95], [3.79, 4.957, 2.995], [7.928, 2.183, 3.017], [8.143, 0.62, 0.636], [2.446, 1.788, 10.543], [6.005, 8.993, 4.337], [6.595, 9.39, 7.144], [3.892, 8.716, 6.43], [1.259, 7.142, 0.773], [7.588, 7.34, 5.739], [5.579, 7.16, 8.121], [0.574, 4.626, 5.84], [8.387, 7.776, 8.459], [6.299, 0.64, 4.232], [9.804, 2.309, 1.597], [0.018, 9.28, 9.909], [10.296, 5.514, 8.858], [9.831, 7.957, 4.043], [9.011, 10.477, 2.733], [9.246, 2.68, 8.951], [0.896, 3.328, 8.045], [3.788, 10.558, 4.036], [10.569, 3.071, 3.897], [0.042, 0.863, 8.629], [9.014, 5.147, 4.567], [6.561, 8.03, 0.048], [5.509, 10.169, 2.022], [3.726, 7.456, 10.282], [5.523, 1.803, 9.913], [9.279, 8.04, 1.063], [8.507, 10.095, 5.5], [6.06, 5.406, 0.954], [5.589, 4.295, 8.855], [6.851, 4.465, 3.515], [9.932, 6.77, 6.815], [7.167, 7.146, 2.732], [4.955, 0.914, 6.575], [2.246, 1.12, 2.38], [6.364, 3.408, 5.852], [2.137, 10.004, 8.774], [10.783, 9.356, 7.307], [2.785, 9.746, 0.714], [5.101, 2.685, 1.968], [3.697, 4.495, 10.624], [5.415, 6.151, 5.074], [4.207, 2.498, 4.496], [4.994, 9.872, 9.885], [1.494, 7.008, 5.829], [1.26, 9.315, 2.838], [1.778, 10.636, 6.138], [0.433, 0.16, 0.961], [4.159, 7.434, 2.156], [8.069, 10.225, 9.342], [1.698, 7.485, 8.352], [7.164, 1.568, 7.744], [1.862, 2.375, 5.16], [8.194, 5.771, 9.891], [0.485, 3.653, 10.569]], "Si": [[8.746, 1.054, 2.077], [0.407, 3.022, 5.348], [8.831, 6.174, 8.297], [0.479, 10.172, 8.624], [5.312, 10.28, 3.622], [1.747, 10.465, 1.831], [10.49, 2.287, 7.969]], "Sn": [[9.384, 4.16, 10.36], [4.749, 8.797, 0.809], [9.038, 3.894, 2.986], [8.92, 8.656, 6.694], [5.611, 3.582, 0.144], [4.398, 5.93, 9.158], [10.65, 6.315, 4.856], [3.25, 0.925, 5.549], [0.913, 2.149, 1.026], [5.62, 7.954, 6.055], [1.889, 8.348, 10.172], [7.555, 1.349, 9.687], [0.032, 7.86, 2.27], [1.993, 8.763, 6.676], [6.11, 2.6, 3.888], [3.26, 3.007, 2.873], [0.996, 5.762, 7.524], [5.46, 2.62, 7.611], [6.552, 8.871, 9.044], [7.243, 5.282, 5.582], [7.78, 6.647, 0.898], [2.401, 3.395, 9.376], [5.436, 6.087, 2.937]]}}, "run_times": ["melt and quench on the learned potential PET-MAD-S 1.6 (with VASP's single points, to correct its pressure), 6 runs (98 to 103 atoms): 1,680 to 4,875 s each on 16 vCPUs (AMD EPYC, Intel Xeon).", "r²SCAN+rVV10 relaxation in VASP, 6 runs (98 to 103 atoms): 300 to 751 s each on 16 vCPUs (AMD EPYC, Intel Xeon).", "r²SCAN response to a field in VASP, 4 runs (98 to 101 atoms): 1,295 to 2,296 s each on 16 vCPUs (AMD EPYC, Intel Xeon).", "r²SCAN+rVV10 force constants in VASP, 4 runs (98 to 101 atoms): 768 to 852 s each on 16 vCPUs (AMD EPYC).", "r²SCAN+rVV10 elastic constants in VASP, 6 runs (98 to 103 atoms): 852 to 1,783 s each on 16 vCPUs (AMD EPYC, Intel Xeon).", "HSE06 levels in VASP, 4 runs (98 to 101 atoms): 150 to 380 s each on 16 vCPUs (AMD EPYC, Intel Xeon).", "r²SCAN optical spectrum in VASP, 4 runs (98 to 101 atoms): 1,313 to 1,948 s each on 16 vCPUs (AMD EPYC, Intel Xeon).", "r²SCAN response to a field in VASP (again, by damped steps, as the Born charges had missed their sum rule) (101 atoms): 5,151 s on 16 vCPUs (AMD EPYC)."]}